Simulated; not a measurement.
{"title": "Selective deposition: binding and first reactions of MoCl₅ [molybdenum pentachloride] on Si(100)-(2×1), with one H on each dimer atom", "notation": "A star marks what is bound to the surface.", "series": [{"series": "Selective deposition: MoCl₅ [molybdenum pentachloride] on each surface", "what_changes": "the surface"}, {"series": "Selective deposition: each precursor on Si(100)-(2×1), with one H on each dimer atom", "what_changes": "the precursor"}], "method": {"slab": "The slab was cut from the bulk crystal, with 7 atomic layers and an H-capped back. The lowest 2 layers and their H are held. For this record DFT relaxed all but the 32 held atoms of the slab's 80 (Si₅₆H₂₄), in a periodic cell of 10.87 by 10.87 Å at 90° (1.18 nm²) that is 30 Å high.", "dft": "Plane-wave PAW DFT, with a cutoff of 510 eV (around which the plane waves fade out), a 2×2 mesh of k-points shifted from Γ by 0.5 and 0.5 of a step, Gaussian smearing of 0.01 eV and a dipole correction. Each gas is one molecule in a box, at the same cutoff. Structures were converged on r²SCAN+rVV10's own forces, to 0.03 eV/Å unless a doubt says otherwise, by our optimiser, in which a learned potential only chooses the next point. Each energy is then a single point with a search for lower electronic states, magnetic ones included. The values in HSE06-D3(BJ), optB88-vdW and rev-vdW-DF2 are such single points on r²SCAN+rVV10's structures, and not those methods' own minima or saddles. ωB97M-V was run only where r²SCAN+rVV10 gives the slab a gap of over 1.2 eV in all the states concerned.", "search_for_poses": "Poses of the whole molecule were proposed by the learned potential PET-MAD-S 1.6.0 and another learned potential, from 208 starts and by brief heating. DFT relaxed 6 of the lowest. The bound state is the lowest that stayed whole, of those and of the reactions' own starts, and a lower one may exist.", "search_for_reactions": "The sorts of reaction were chosen by rule, from the molecule's groups and the face's sites. Each was searched with the potential PET-MAD (PET-MAD-S 1.6, learned from r²SCAN without spin), with D3(BJ) added, from many docked starts at a few sites of each kind and from the lowest poses, by climbing from half-made bonds and by driving them. A second search with a learned potential proposed further paths. DFT followed the likeliest paths of the likeliest sorts, going by their tops and by how firmly their products are held. A product is its own path's, and a lower one may lie at another site. A saddle has a negative curvature in DFT, and was followed down on both sides. No barrier was searched for between the gas, the bound state and a path's own start. A lower path, or another reaction altogether, may exist.", "warnings": "The optimiser's points go through the program's interface for dynamics, which can warn of a trajectory's energy whenever the search jumps to an unrelated structure. A real change of electronic state at a given structure shows against its single point, and is then listed as a doubt.", "states": "All of these are r²SCAN+rVV10's, unless a key names another method. An atom's number is its place in the cell, and a bonded neighbour is any atom within about 1.3 times the sum of the covalent radii, which at a saddle can be a mere contact. Energies count from the surface before the step, with any arriving gas far away. An imaginary wavenumber is from DFT's curvature along a direction that the optimiser's model gave, so its size is a lower limit. Bader's charges are left out where their basins were doubtful, and on a slab with covalent bonds between like atoms, where their signs can mislead. Löwdin's are on another scale, and are too positive by the electrons that their orbitals miss, as their mean shows. Atoms' moments are Hirshfeld's. A slab's gap and edges are those of the whole thin slab at its k-points, surface states and underside included, so they aren't the material's own. Those points omit Γ, so they can overstate even the slab's gap, and serve only to compare states. Where a molecule has no bound empty level, its LUMO is a state of its box. The dipole is the whole cell's, and is positive where its positive end is on top. Lists of vibrations hold the other atoms still, and so can give a smaller imaginary one. Positions are those of the molecule and the atoms that hold it, with the vacuum along +z."}, "known_errors": ["This method's transition states missed our check against measurements: r²SCAN+rVV10 put 18 of 19, mostly of small molecules on silicon and metals, lower against the gas than experiments do, and was off by 0.38 eV on average (76% of their mean size, or 3.7 decades in a rate at 250 °C), and rev-vdW-DF2 by 0.30 eV (59%). A second check judged r²SCAN+rVV10's mean errors by pass marks that we fixed beforehand. Its measurements are mostly of small molecules, and its desorptions mostly of weakly bound ones, near 200 K. The 55 free-energy barriers to desorption from metals were 22% off, mostly too high, which passes, but is no better than guessing one value for all (rev-vdW-DF2 was 30% off, mostly too low, and misses). Without Au and Ag r²SCAN+rVV10's error is 32%, which would miss. The 31 on bare oxides and graphite were 18% off, which passes (rev-vdW-DF2 was 29% off, and misses). The 20 prefactors of desorption were 1.5 decades off, mostly too high, which only just passes, but is no better than guessing one value for all. The 16 free-energy barriers to a first reaction on metals were 26% off, mostly too low, which misses (rev-vdW-DF2 was 26% off, mostly too low, and misses). The 14 free-energy barriers to a layer's decomposition on metals were 51% off, mostly too high, which misses, and is no better than guessing one value for all (rev-vdW-DF2 was 50% off, and misses). The worst was four times too high, in a perfect layer that left its fragments no free site, and 3 more layers gave no value. The 10 chances that a precursor reacts at a collision were 4.2 decades off, too high in 8, which misses, and is no better than guessing one value for all (rev-vdW-DF2 was 4.0 decades off, too high in 8, and misses). About half of those references are our estimates from the dose that saturates a face, whereas the calculation is for its best site. The 12 chances that H₂ or CH₄ reacts at a collision with a metal were 1.6 decades off, too high in 12, which passes (rev-vdW-DF2 was 1.0 decades off, too high in 10, and passes). The 43 full layers' densities were 27% off, which misses. On metals the outcome was right for 42 of 43 molecules that react on heating, and 18 of 27 that leave whole, which misses. Another 5 of its slowest cases hadn't ended. No rate was checked for a precursor of Mo, Ru or Hf, on a native oxide, or for any precursor on a layer.", "In r²SCAN+rVV10, 39 bound states moved by 0.02 eV on average (1% of the binding), and by 0.2 eV at most. The tops of 34 fastest reactions moved by 0.11 eV (11% of the barrier): four were lower by 0.1 to 0.5 eV, and three were higher, the worst by 0.8 and 1.2 eV. Once a slower reaction's top fell by 0.5 eV, which made it the fastest. Both searches share their potentials and their rules for sites, so they can miss the same path.", "Outside the rates, energies are electronic ones, extrapolated to no smearing, with no zero-point, thermal or entropy terms and no spin–orbit coupling. They hold for this slab and coverage, and the slab's size wasn't varied for this case.", "The face is one ideal slab, without steps, defects or impurities other than any that its description names, and it carries one such molecule in each cell.", "These are calculated steps on ideal slabs, and no forecast of whether or where a film grows, even where the methods agree. A rule that we built on such steps called 22 of 50 published cases of selective deposition rightly (44%), where always saying “no selectivity” gets 25.", "Our H-terminated Si(100) is taken to keep all its H, but a dimer's loss of H₂ costs only 2.2 eV on average in r²SCAN+rVV10. So a hot face has some bare dimers, whose reactions are left out, and can outweigh those that are given."], "doubts": ["This is the flat monohydride, whereas a wafer that was last cleaned in HF is rougher and richer in H.", "Some of these results are doubtful; see the notes after them."], "binding": {"value": {"quantity": "adsorption energy, which is negative where it binds. With its sign turned it's the barrier to desorption, if none lies in the way of adsorption", "eV": {"r²SCAN+rVV10": -0.74, "HSE06-D3(BJ)": -0.99, "optB88-vdW": -0.89, "rev-vdW-DF2": -0.72}, "agreement": "The slab's 4 methods with dispersion agree on the sign, and span 0.27 eV, or 36% of r²SCAN+rVV10's value."}, "relaxed_poses_above_the_lowest_in_r²SCAN+rVV10_eV": "0.00, 0.00, 0.03, 0.19, 0.19, 0.33 (it reacted). These are the relaxations' own energies, before any search for a lower magnetic state.", "held_by": "1 bond between its Mo and the face's H", "shortest_distances_Å": {"its Mo to the face's H": 1.95}, "its_most_stretched_bond": "Mo–Cl, by 4%", "states": {"the surface alone": {"bonded_neighbours_Å": {"Si56": "H80 1.49, Si47 2.36, Si48 2.36, Si51 2.41", "H80": "Si56 1.49"}, "loewdin_charges_e": {"Si56": 0.15, "H80": -0.04, "mean of all atoms": 0.04}, "gap_eV": {"r²SCAN+rVV10": 1.69, "HSE06-D3(BJ)": 2.12}, "band_edges_from_the_vacuum_eV": {"r²SCAN+rVV10": {"highest_filled": -5.24, "lowest_empty": -3.56}, "HSE06-D3(BJ)": {"highest_filled": -5.49, "lowest_empty": -3.37}}, "dipole_e_Å": 0.04}, "the free molecule": {"bonded_neighbours_Å": {"Mo81": "Cl86 2.22, Cl85 2.24, Cl82 2.24, Cl84 2.31, Cl83 2.31"}, "loewdin_charges_e": {"Mo81": 1.19, "mean of all atoms": 0.04}, "moments_muB": {"molecule": 1.0, "Mo81": 0.79}, "homo_lumo_gap_eV": {"r²SCAN+rVV10": 0.49, "HSE06-D3(BJ)": 1.66}}, "the bound molecule": {"bonded_neighbours_Å": {"Si56": "H80 1.52, Si48 2.34, Si47 2.34, Si51 2.40", "H80": "Si56 1.52, Mo81 1.95", "Mo81": "H80 1.95, Cl85 2.21, Cl86 2.31, Cl83 2.31, Cl82 2.31, Cl84 2.31"}, "loewdin_charges_e": {"Si56": 0.26, "H80": -0.16, "Mo81": 1.16, "mean of all atoms": 0.04}, "moments_muB": {"cell": 1.01, "Mo81": 0.85}, "gap_eV": {"r²SCAN+rVV10": 0.03, "HSE06-D3(BJ)": 0.46}, "dipole_e_Å": -0.19}}, "vibrations": {"method": "r²SCAN+rVV10, harmonic, with imaginary wavenumbers written as negative", "moving_atoms": "HCl5Mo", "zero_point_energy_less_the_reactants_eV": -0.0, "wavenumbers_per_cm": [2001, 594, 586, 430, 364, 362, 338, 285, 190, 171, 162, 158, 96, 92, 65, 59, 55, 51, 46, 20, 16]}, "positions_Å": "Si47 -1.32 1.26 13.72; Si48 1.46 4.04 13.72; Si51 2.25 0.47 14.94; Si56 0.56 2.16 14.79; H80 0.14 2.58 16.20; Mo81 -0.25 2.97 18.07; Cl82 -2.36 2.79 17.12; Cl83 -0.18 0.66 18.11; Cl84 -0.07 5.08 17.13; Cl85 -0.78 3.49 20.15; Cl86 2.05 2.90 18.10"}, "reactions": [{"sort": "exchange of its Cl with the face's Si–H", "equation": "Si–H* + MoCl₅ → Si–MoCl₄* + HCl", "reacting_bonds": {"where_the_path's_search_began": "at a SiH bonded to three Si, with that group's own hydrogen", "bonds_to_form": ["H78–Cl83", "Mo81–Si54"], "bonds_to_break": ["Si54–H78"], "bonds_free_to_break_or_stay": ["Mo81–Cl83"]}, "outcome": "One saddle was found on the path.", "values": [{"quantity": "barrier, from the bound molecule to the highest saddle", "eV": {"r²SCAN+rVV10": 0.76, "HSE06-D3(BJ)": 0.67, "optB88-vdW": 0.84, "rev-vdW-DF2": 0.74}, "agreement": "The slab's 4 methods with dispersion span 0.17 eV, or 22% of r²SCAN+rVV10's value."}, {"quantity": "energy of the highest saddle, from the reactants apart", "eV": {"r²SCAN+rVV10": 0.02, "HSE06-D3(BJ)": -0.33, "optB88-vdW": -0.05, "rev-vdW-DF2": 0.02}, "agreement": "The slab's 4 methods with dispersion lie on both sides of zero, and span 0.35 eV."}, {"quantity": "reaction energy with all the products on the surface, from the reactants apart", "eV": {"r²SCAN+rVV10": -0.46, "HSE06-D3(BJ)": -0.99, "optB88-vdW": -0.54, "rev-vdW-DF2": -0.42}, "agreement": "The slab's 4 methods with dispersion agree on the sign, and span 0.57 eV, or 124% of r²SCAN+rVV10's value."}, {"quantity": "reaction energy with the by-product in the gas, from the reactants apart", "eV": {"r²SCAN+rVV10": -0.27, "HSE06-D3(BJ)": -0.71, "optB88-vdW": -0.35, "rev-vdW-DF2": -0.27}, "agreement": "The slab's 4 methods with dispersion agree on the sign, and span 0.44 eV, or 163% of r²SCAN+rVV10's value."}, {"quantity": "desorption energy of the by-product, which includes the surface's relaxation afterwards, with no barrier searched for", "eV": {"r²SCAN+rVV10": 0.2, "HSE06-D3(BJ)": 0.28, "optB88-vdW": 0.19, "rev-vdW-DF2": 0.15}, "agreement": "The slab's 4 methods with dispersion agree on the sign, and span 0.13 eV, or 65% of r²SCAN+rVV10's value."}], "notes": ["HSE06-D3(BJ)'s values are less sure, since the program warned of the saddle (dispersion reference change)."], "states": [{"state": "the path's start", "is": "a minimum", "energy_eV": -0.72, "lengths_Å": {"H78–Cl83": 2.83, "Mo81–Si54": 3.41, "Si54–H78": 1.52, "Mo81–Cl83": 2.32}, "bonded_neighbours_Å": {"Si54": "H78 1.52, Si46 2.34, Si45 2.34, Si55 2.39", "H78": "Si54 1.52, Mo81 1.94", "Mo81": "H78 1.94, Cl86 2.24, Cl82 2.28, Cl85 2.29, Cl83 2.32, Cl84 2.35", "Cl83": "Mo81 2.32"}, "loewdin_charges_e": {"Si54": 0.25, "H78": -0.15, "Mo81": 1.15, "Cl83": -0.28, "mean of all atoms": 0.04}, "moments_muB": {"cell": 1.0, "Mo81": 0.88}, "gap_eV": {"r²SCAN+rVV10": 0.03, "HSE06-D3(BJ)": 0.36}, "dipole_e_Å": -0.44, "other_bonds_since_the_reactants": "H78–Mo81 formed"}, {"state": "the saddle", "is": "a saddle", "energy_eV": 0.02, "lengths_Å": {"H78–Cl83": 1.58, "Mo81–Si54": 2.86, "Si54–H78": 1.83, "Mo81–Cl83": 2.63}, "angles_deg": {"Si54–H78–Cl83": 167, "Mo81–Cl83–H78": 48, "H78–Si54–Mo81": 43, "Cl83–Mo81–Si54": 76}, "imaginary_wavenumber_per_cm": 465, "bonded_neighbours_Å": {"Si54": "H78 1.83, Si46 2.35, Si45 2.38, Si55 2.41, Mo81 2.86", "H78": "Cl83 1.58, Si54 1.83, Mo81 1.97", "Mo81": "H78 1.97, Cl86 2.23, Cl84 2.27, Cl82 2.29, Cl85 2.31, Cl83 2.63, Si54 2.86", "Cl83": "H78 1.58, Mo81 2.63"}, "loewdin_charges_e": {"Si54": 0.06, "H78": 0.09, "Mo81": 1.06, "Cl83": -0.26, "mean of all atoms": 0.04}, "moments_muB": {"cell": 1.0, "Mo81": 0.93}, "gap_eV": {"r²SCAN+rVV10": 0.28, "HSE06-D3(BJ)": 0.68}, "dipole_e_Å": -0.31}, {"state": "the path's end", "is": "a minimum", "energy_eV": -0.46, "lengths_Å": {"H78–Cl83": 1.29, "Mo81–Si54": 2.56, "Si54–H78": 4.25, "Mo81–Cl83": 4.05}, "bonded_neighbours_Å": {"Si54": "Si46 2.35, Si45 2.41, Si55 2.41, Mo81 2.56", "H78": "Cl83 1.29", "Mo81": "Cl84 2.21, Cl82 2.29, Cl85 2.30, Cl86 2.30, Si54 2.56", "Cl83": "H78 1.29"}, "loewdin_charges_e": {"Si54": 0.02, "H78": 0.25, "Mo81": 1.0, "Cl83": -0.21, "mean of all atoms": 0.04}, "moments_muB": {"cell": 1.0, "Mo81": 0.89}, "gap_eV": {"r²SCAN+rVV10": 0.41, "HSE06-D3(BJ)": 1.02}, "dipole_e_Å": -0.27}, {"state": "the surface after the step", "is": "a minimum", "lengths_Å": {"Mo81–Si54": 2.49}, "bonded_neighbours_Å": {"Si54": "Si46 2.35, Si45 2.40, Si55 2.41, Mo81 2.49", "Mo81": "Cl84 2.24, Cl86 2.25, Cl82 2.31, Cl85 2.32, Si54 2.49"}, "loewdin_charges_e": {"Si54": 0.0, "Mo81": 1.0, "mean of all atoms": 0.04}, "moments_muB": {"cell": 1.0, "Mo81": 0.87}, "gap_eV": {"r²SCAN+rVV10": 0.22, "HSE06-D3(BJ)": 0.75}, "band_edges_from_the_vacuum_eV": {"r²SCAN+rVV10": {"highest_filled": -5.66, "lowest_empty": -5.44}, "HSE06-D3(BJ)": {"highest_filled": -5.88, "lowest_empty": -5.13}}, "dipole_e_Å": -0.24}, {"state": "the leaving gas", "is": "a molecule of HCl", "lengths_Å": {"H78–Cl83": 1.28}, "bonded_neighbours_Å": {"H78": "Cl83 1.28", "Cl83": "H78 1.28"}, "loewdin_charges_e": {"H78": 0.28, "Cl83": -0.19, "mean of all atoms": 0.05}, "homo_lumo_gap_eV": {"r²SCAN+rVV10": 7.77, "HSE06-D3(BJ)": 8.29}}], "vibrations_at_its_top": {"method": "r²SCAN+rVV10, harmonic, with imaginary wavenumbers written as negative", "moving_atoms": "HCl5MoSi", "zero_point_energy_less_the_reactants_eV": -0.07, "wavenumbers_per_cm": [1223, 687, 434, 380, 373, 369, 350, 341, 326, 264, 174, 172, 161, 148, 125, 120, 103, 80, 72, 63, 52, 37, 29, -468]}, "positions_Å": {"the saddle": "Si45 9.42 6.84 13.80; Si46 12.16 9.61 13.72; Si54 10.31 8.76 14.90; Si55 8.58 10.44 14.92; H78 10.69 9.42 16.56; Mo81 10.91 7.70 17.48; Cl82 8.63 7.93 17.54; Cl83 11.02 10.31 17.82; Cl84 10.80 5.45 17.15; Cl85 12.95 7.84 16.42; Cl86 11.55 7.76 19.62", "the surface after the step": "Si45 9.42 6.85 13.75; Si46 12.17 9.60 13.70; Si54 10.35 8.73 14.92; Si55 8.62 10.41 14.94; Mo81 10.89 7.84 17.19; Cl82 8.62 8.02 17.62; Cl84 10.90 5.60 17.28; Cl85 13.12 7.95 16.53; Cl86 11.30 9.48 18.67"}}, {"sort": "a swap of its Cl for the hydrogen of the face's Si–H", "equation": "Si–H* + MoCl₅ → Si–Cl* + MoHCl₄", "reacting_bonds": {"where_the_path's_search_began": "at a SiH bonded to three Si", "bonds_to_form": ["Si55–Cl82", "Mo81–H79"], "bonds_to_break": ["Si55–H79"], "bonds_free_to_break_or_stay": ["Mo81–Cl82"]}, "outcome": "One saddle was found on the path. DFT relaxed another start at this site to a minimum with the by-product still adsorbed, and that gives the products on the surface. No way to it was joined.", "values": [{"quantity": "barrier, from the bound molecule to the highest saddle", "eV": {"r²SCAN+rVV10": 0.7, "HSE06-D3(BJ)": 0.73, "optB88-vdW": 0.7, "rev-vdW-DF2": 0.65}, "agreement": "The slab's 4 methods with dispersion span 0.08 eV, or 11% of r²SCAN+rVV10's value."}, {"quantity": "energy of the highest saddle, from the reactants apart", "eV": {"r²SCAN+rVV10": -0.04, "HSE06-D3(BJ)": -0.26, "optB88-vdW": -0.18, "rev-vdW-DF2": -0.06}, "agreement": "The slab's 4 methods with dispersion agree on the sign, and span 0.22 eV, about a value near zero."}, {"quantity": "reaction energy with all the products on the surface, from the reactants apart", "eV": {"r²SCAN+rVV10": -0.74, "HSE06-D3(BJ)": -1.22, "optB88-vdW": -0.8, "rev-vdW-DF2": -0.67}, "agreement": "The slab's 4 methods with dispersion agree on the sign, and span 0.55 eV, or 74% of r²SCAN+rVV10's value."}, {"quantity": "reaction energy with the by-product in the gas, from the reactants apart", "eV": {"r²SCAN+rVV10": -0.17, "HSE06-D3(BJ)": -0.36, "optB88-vdW": -0.14, "rev-vdW-DF2": -0.14}, "agreement": "The slab's 4 methods with dispersion agree on the sign, and span 0.22 eV, or 129% of r²SCAN+rVV10's value."}, {"quantity": "desorption energy of the by-product, which includes the surface's relaxation afterwards, with no barrier searched for", "eV": {"r²SCAN+rVV10": 0.57, "HSE06-D3(BJ)": 0.85, "optB88-vdW": 0.66, "rev-vdW-DF2": 0.53}, "agreement": "The slab's 4 methods with dispersion agree on the sign, and span 0.32 eV, or 56% of r²SCAN+rVV10's value."}], "states": [{"state": "the saddle", "is": "a saddle", "energy_eV": -0.04, "lengths_Å": {"Si55–Cl82": 2.5, "Mo81–H79": 1.89, "Si55–H79": 1.65, "Mo81–Cl82": 2.54}, "angles_deg": {"H79–Si55–Cl82": 73, "Mo81–Cl82–Si55": 80, "Si55–H79–Mo81": 132, "Cl82–Mo81–H79": 69}, "imaginary_wavenumber_per_cm": 73, "bonded_neighbours_Å": {"Si55": "H79 1.65, Si47 2.36, Si42 2.38, Si54 2.47, Cl82 2.50", "H79": "Si55 1.65, Mo81 1.89", "Mo81": "H79 1.89, Cl83 2.23, Cl85 2.27, Cl84 2.28, Cl86 2.32, Cl82 2.54", "Cl82": "Si55 2.50, Mo81 2.54"}, "loewdin_charges_e": {"Si55": 0.33, "H79": -0.14, "Mo81": 1.12, "Cl82": -0.31, "mean of all atoms": 0.04}, "moments_muB": {"cell": 1.0, "Mo81": 1.06}, "gap_eV": {"r²SCAN+rVV10": 0.07, "HSE06-D3(BJ)": 0.31}, "dipole_e_Å": -0.37}, {"state": "the surface after the step", "is": "a minimum", "lengths_Å": {"Si55–Cl82": 2.08}, "bonded_neighbours_Å": {"Si55": "Cl82 2.08, Si47 2.35, Si42 2.35, Si54 2.41", "Cl82": "Si55 2.08"}, "loewdin_charges_e": {"Si55": 0.37, "Cl82": -0.25, "mean of all atoms": 0.04}, "gap_eV": {"r²SCAN+rVV10": 1.67, "HSE06-D3(BJ)": 2.1}, "band_edges_from_the_vacuum_eV": {"r²SCAN+rVV10": {"highest_filled": -5.45, "lowest_empty": -3.78}, "HSE06-D3(BJ)": {"highest_filled": -5.71, "lowest_empty": -3.61}}, "dipole_e_Å": -0.1}, {"state": "the products together on the surface", "bonded_neighbours_Å": {"Si55": "Cl82 2.09, Si42 2.36, Si47 2.37, Si54 2.40", "H79": "Mo81 1.67", "Mo81": "H79 1.67, H76 1.95, Cl86 2.26, Cl83 2.27, Cl85 2.28, Cl84 2.30", "Cl82": "Si55 2.09"}, "loewdin_charges_e": {"Si55": 0.36, "H79": -0.07, "Mo81": 1.04, "Cl82": -0.21, "mean of all atoms": 0.04}, "moments_muB": {"cell": 1.0, "Mo81": 0.79}, "gap_eV": {"r²SCAN+rVV10": 0.81, "HSE06-D3(BJ)": 1.44}, "dipole_e_Å": -0.5}]}, {"sort": "a reaction in which the face's Si–Si bond parts", "equation": "MoCl₅ → MoCl₅*, with new covalent bonds", "reacting_bonds": {"where_the_path's_search_began": "as in a pose that reacted while it was relaxed", "bonds_to_form": ["Cl83–Si52"], "bonds_to_break": ["Si49–Si52"]}, "outcome": "Two saddles were found on the path.", "doubts": ["Some of these results are doubtful; see the notes after them."], "values": [{"quantity": "barrier, from the bound molecule to the highest saddle", "eV": {"r²SCAN+rVV10": 0.78, "HSE06-D3(BJ)": 0.66, "optB88-vdW": 1.02, "rev-vdW-DF2": 1.01}, "agreement": "The slab's 4 methods with dispersion span 0.36 eV, or 46% of r²SCAN+rVV10's value."}, {"quantity": "energy of the highest saddle, from the reactants apart", "eV": {"r²SCAN+rVV10": 0.04, "HSE06-D3(BJ)": -0.34, "optB88-vdW": 0.13, "rev-vdW-DF2": 0.3}, "agreement": "The slab's 4 methods with dispersion disagree on the sign, and span 0.64 eV, about a value near zero."}, {"quantity": "reaction energy with all the products on the surface, from the reactants apart", "eV": {"r²SCAN+rVV10": -0.41, "HSE06-D3(BJ)": -0.87, "optB88-vdW": -0.29, "rev-vdW-DF2": -0.06}, "agreement": "The slab's 4 methods with dispersion agree on the sign, and span 0.81 eV, or 198% of r²SCAN+rVV10's value."}], "notes": ["Where two minima follow each other on the path, the saddle between them wasn't located. They can differ in conformation or in bonding.", "HSE06-D3(BJ)'s values are less sure, since the program warned of intermediate 1 (gap may close)."], "states": [{"state": "saddle 2", "is": "a saddle", "energy_eV": 0.04, "lengths_Å": {"Cl83–Si52": 2.23, "Si49–Si52": 2.56}, "angles_deg": {"Si49–Si52–Cl83": 86}, "imaginary_wavenumber_per_cm": 45, "bonded_neighbours_Å": {"Si49": "H73 1.49, Si48 2.34, Si41 2.36, Si52 2.56", "Si52": "H76 1.53, Cl83 2.23, Si44 2.36, Si43 2.48, Si49 2.56", "Cl83": "Si52 2.23, Mo81 2.65"}, "loewdin_charges_e": {"Si49": 0.18, "Si52": 0.3, "Cl83": -0.22, "mean of all atoms": 0.04}, "moments_muB": {"cell": 3.0, "Mo81": 1.57, "Si43": 0.19, "Cl84": 0.15, "Si49": 0.15}, "gap_eV": {"r²SCAN+rVV10": 0.52, "HSE06-D3(BJ)": 0.88}, "dipole_e_Å": -0.6}, {"state": "the path's end", "is": "a minimum", "energy_eV": -0.41, "lengths_Å": {"Cl83–Si52": 2.13, "Si49–Si52": 3.93}, "bonded_neighbours_Å": {"Si49": "H73 1.49, Si41 2.32, Si48 2.32", "Si52": "H76 1.49, Cl83 2.13, Si43 2.34, Si44 2.34", "Cl83": "Si52 2.13, Mo81 2.75"}, "loewdin_charges_e": {"Si49": 0.13, "Si52": 0.44, "Cl83": -0.18, "mean of all atoms": 0.04}, "moments_muB": {"cell": 3.0, "Mo81": 1.57, "Si49": 0.58, "Cl84": 0.16}, "gap_eV": {"r²SCAN+rVV10": 1.28, "HSE06-D3(BJ)": 1.64}, "dipole_e_Å": -0.48}], "notes_on_the_results": {"doubts": ["By intermediate 2, Si43–Si52 parted too. The energies include that.", "The total spin changes between intermediate 2 and saddle 2. The crossing between the spin states wasn't calculated, and may lie higher or slow the step.", "The single point of saddle 1 has a force of 0.29 eV/Å, where the run that made its structure had 0.03."]}}, {"sort": "scission of its Mo–Cl bond", "equation": "MoCl₅ → MoCl₄* + Cl*, opening one of the face's Si–Si bonds", "reacting_bonds": {"where_the_path's_search_began": "with the molecule's Mo brought to a SiH bonded to three Si, and its Cl to a SiH bonded to three Si, across the bond between those", "bonds_to_form": ["Mo81–Si49", "Cl83–Si52"], "bonds_to_break": ["Mo81–Cl83", "Si49–Si52"]}, "outcome": "One saddle was found on the path. Another proposed path has a saddle 0.10 eV lower in r²SCAN+rVV10, but was passed over, as its product was poorer or its other stages higher or not found.", "values": [{"quantity": "barrier, from the bound molecule to the highest saddle", "eV": {"r²SCAN+rVV10": 1.11, "HSE06-D3(BJ)": 0.99, "optB88-vdW": 1.21, "rev-vdW-DF2": 1.18}, "agreement": "The slab's 4 methods with dispersion span 0.22 eV, or 20% of r²SCAN+rVV10's value."}, {"quantity": "energy of the highest saddle, from the reactants apart", "eV": {"r²SCAN+rVV10": 0.37, "HSE06-D3(BJ)": -0.01, "optB88-vdW": 0.32, "rev-vdW-DF2": 0.46}, "agreement": "The slab's 4 methods with dispersion lie on both sides of zero, and span 0.47 eV, or 127% of r²SCAN+rVV10's value."}, {"quantity": "reaction energy with all the products on the surface, from the reactants apart", "eV": {"r²SCAN+rVV10": -0.68, "HSE06-D3(BJ)": -1.13, "optB88-vdW": -0.81, "rev-vdW-DF2": -0.63}, "agreement": "The slab's 4 methods with dispersion agree on the sign, and span 0.50 eV, or 74% of r²SCAN+rVV10's value."}], "states": [{"state": "the saddle", "is": "a saddle", "energy_eV": 0.37, "lengths_Å": {"Mo81–Si49": 3.02, "Cl83–Si52": 2.28, "Mo81–Cl83": 2.64, "Si49–Si52": 2.91}, "angles_deg": {"Cl83–Mo81–Si49": 70, "Si52–Si49–Mo81": 86, "Mo81–Cl83–Si52": 110, "Si49–Si52–Cl83": 76}, "imaginary_wavenumber_per_cm": 162, "bonded_neighbours_Å": {"Si49": "H73 1.55, Si41 2.32, Si48 2.36, Si52 2.91, Mo81 3.02", "Si52": "H76 1.50, Cl83 2.28, Si43 2.35, Si44 2.46, Si49 2.91", "Mo81": "H73 1.98, Cl85 2.25, Cl84 2.29, Cl82 2.30, Cl86 2.33, Cl83 2.64, Si49 3.02", "Cl83": "Si52 2.28, Mo81 2.64"}, "loewdin_charges_e": {"Si49": 0.2, "Si52": 0.35, "Mo81": 1.06, "Cl83": -0.22, "mean of all atoms": 0.04}, "moments_muB": {"cell": 1.0, "Mo81": 1.45, "Si49": -0.28, "Cl84": 0.18}, "gap_eV": {"r²SCAN+rVV10": 0.44, "HSE06-D3(BJ)": 0.82}, "dipole_e_Å": -0.67, "other_bonds_since_the_reactants": "H73–Mo81 formed"}, {"state": "the path's end", "is": "a minimum", "energy_eV": -0.68, "lengths_Å": {"Mo81–Si49": 2.47, "Cl83–Si52": 2.07, "Mo81–Cl83": 3.9, "Si49–Si52": 4.26}, "bonded_neighbours_Å": {"Si49": "H73 1.58, Si41 2.35, Si48 2.37, Mo81 2.47", "Si52": "H76 1.49, Cl83 2.07, Si43 2.33, Si44 2.36", "Mo81": "H73 2.04, Cl84 2.24, Cl85 2.28, Cl86 2.30, Cl82 2.32, Si49 2.47", "Cl83": "Si52 2.07"}, "loewdin_charges_e": {"Si49": 0.18, "Si52": 0.49, "Mo81": 1.0, "Cl83": -0.21, "mean of all atoms": 0.04}, "moments_muB": {"cell": 1.0, "Mo81": 0.83}, "gap_eV": {"r²SCAN+rVV10": 0.55, "HSE06-D3(BJ)": 1.23}, "dipole_e_Å": -0.5, "other_bonds_since_the_reactants": "H73–Mo81 formed"}]}], "rates": {"about": "Rates are by transition-state theory, from each named method's energies on r²SCAN+rVV10's structures, with a value for each temperature. The spread is the range of the methods' logarithms. rev-vdW-DF2 and optB88-vdW are close kin, so their agreement shows little. Gases are ideal, with their translation, rigid rotation, symmetry number and spin. Calculated vibrations are r²SCAN+rVV10's harmonic ones, of the whole molecule and of the surface's light atoms that it engages. A small imaginary one counts as real, and any under 50 cm⁻¹ is raised to that. Estimated vibrations come from a rule of ours, which turns a gas's rigid motions into soft vibrations and is fitted to calculated ones, so their prefactors are only typical ones. On 919 calculated states, most of them outside that fit, it misses the free energy's thermal part by 12% on average (about 13-fold in a rate at 280 °C), and by far more with bulky ligands, so it's shifted to match a like calculated state where there is one. Every site is taken to cover 0.2 nm², to match the calculated one, to ignore its neighbours and to trap each molecule that strikes it while it's empty. Desorption follows from that by detailed balance. “At once” marks a constant over kT/h, about 10¹³ s⁻¹, where this theory fails and no spread is given. A reaction's rate is how fast an unreacted site is converted for good, if that were its only reaction. A product can fall back until its by-product leaves, or until a further step uses it up, which is assumed to take a second. Only the time that a site spends unreacted is counted, so a rate can exceed that step's. The rate includes the wait for a molecule, so it can't exceed the collisions, and methods that all reach that limit may still differ on the barrier. Tunnelling, other conformers and a weakly bound molecule's free gliding are left out, so the spread isn't the whole error. These are single steps on an ideal face, and not rates of growth.", "celsius": [150, 250, 350, 450], "gas_pressure_Pa": 10, "log10_collisions_with_a_site_per_second": [4.2, 4.1, 4.1, 4.1], "the_whole_molecule": {"vibrations": "calculated", "entropy_of_adsorption_J_per_mol_K_at_250_C_and_1_bar": -164, "desorption": {"log10_prefactor_per_second_at_250_C": 16.5, "arrhenius_activation_energy_eV_at_250_C": {"r²SCAN+rVV10": 0.64, "rev-vdW-DF2": 0.61, "optB88-vdW": 0.79, "HSE06-D3(BJ)": 0.89}, "log10_rate_constant_per_second": {"r²SCAN+rVV10": [8.9, 10.4, 11.3, 12.0], "rev-vdW-DF2": [9.1, 10.6, 11.5, 12.2], "optB88-vdW": [7.1, 8.9, 10.1, 11.0], "HSE06-D3(BJ)": [5.8, 7.9, 9.3, 10.2], "spread": [3.3, 2.7, 2.2, 2.0]}}, "log10_share_of_sites_taken_if_it_did_not_react": {"r²SCAN+rVV10": [-4.7, -6.2, -7.2, -7.9], "rev-vdW-DF2": [-5.0, -6.4, -7.4, -8.1], "optB88-vdW": [-2.9, -4.8, -6.0, -6.9], "HSE06-D3(BJ)": [-1.6, -3.7, -5.1, -6.1], "spread": [3.4, 2.7, 2.3, 2.0]}}, "reactions": [{"equation": "Si–H* + MoCl₅ → Si–MoCl₄* + HCl", "vibrations": "calculated and estimated", "over_its_transition_state_from_the_bound_molecule": {"log10_prefactor_per_second_at_250_C": 12.4, "arrhenius_activation_energy_eV_at_250_C": {"r²SCAN+rVV10": 0.71, "rev-vdW-DF2": 0.69, "optB88-vdW": 0.79, "HSE06-D3(BJ)": 0.62}, "log10_rate_constant_per_second": {"r²SCAN+rVV10": [3.9, 5.5, 6.6, 7.4], "rev-vdW-DF2": [4.1, 5.7, 6.8, 7.6], "optB88-vdW": [3.0, 4.8, 6.0, 6.9], "HSE06-D3(BJ)": [5.0, 6.4, 7.4, 8.1], "spread": [2.0, 1.6, 1.4, 1.2]}}, "log10_reverse_rate_constant_per_second": {"r²SCAN+rVV10": [6.9, 8.1, 8.9, 9.5], "rev-vdW-DF2": [7.4, 8.5, 9.2, 9.8], "optB88-vdW": [6.9, 8.1, 8.9, 9.5], "HSE06-D3(BJ)": [4.8, 6.4, 7.5, 8.2], "spread": [2.6, 2.1, 1.7, 1.6]}, "desorption_of_its_by_product": {"log10_rate_constant_per_second": {"r²SCAN+rVV10": ["at once", "at once", "at once", "at once"], "rev-vdW-DF2": ["at once", "at once", "at once", "at once"], "optB88-vdW": ["at once", "at once", "at once", "at once"], "HSE06-D3(BJ)": [12.5, 13.0, "at once", "at once"]}}, "log10_chance_that_a_colliding_molecule_reacts_before_it_leaves": {"r²SCAN+rVV10": [-5.0, -4.8, -4.7, -4.6], "rev-vdW-DF2": [-5.0, -4.9, -4.7, -4.6], "optB88-vdW": [-4.1, -4.1, -4.1, -4.1], "HSE06-D3(BJ)": [-0.9, -1.5, -1.9, -2.2], "spread": [4.1, 3.4, 2.8, 2.4]}, "log10_rate_per_site_per_second_if_it_were_the_only_reaction": {"r²SCAN+rVV10": [-0.8, -0.7, -0.6, -0.5], "rev-vdW-DF2": [-0.8, -0.7, -0.6, -0.5], "optB88-vdW": [0.1, 0.0, 0.0, 0.0], "HSE06-D3(BJ)": [3.3, 2.6, 2.2, 1.9], "spread": [4.1, 3.3, 2.8, 2.4]}}, {"equation": "Si–H* + MoCl₅ → Si–Cl* + MoHCl₄", "vibrations": "calculated", "over_its_transition_state_from_the_bound_molecule": {"log10_prefactor_per_second_at_250_C": 12.0, "arrhenius_activation_energy_eV_at_250_C": {"r²SCAN+rVV10": 0.68, "rev-vdW-DF2": 0.64, "optB88-vdW": 0.69, "HSE06-D3(BJ)": 0.72}, "log10_rate_constant_per_second": {"r²SCAN+rVV10": [3.9, 5.5, 6.5, 7.3], "rev-vdW-DF2": [4.4, 5.9, 6.9, 7.6], "optB88-vdW": [3.8, 5.4, 6.5, 7.2], "HSE06-D3(BJ)": [3.5, 5.1, 6.2, 7.0], "spread": [0.9, 0.8, 0.7, 0.6]}}, "log10_reverse_rate_constant_per_second": {"r²SCAN+rVV10": [4.6, 6.1, 7.2, 7.9], "rev-vdW-DF2": [5.7, 7.0, 7.9, 8.6], "optB88-vdW": [5.6, 6.9, 7.8, 8.5], "HSE06-D3(BJ)": [1.5, 3.7, 5.1, 6.1], "spread": [4.2, 3.3, 2.8, 2.5]}, "desorption_of_its_by_product": {"log10_rate_constant_per_second": {"r²SCAN+rVV10": [12.4, "at once", "at once", "at once"], "rev-vdW-DF2": [12.8, "at once", "at once", "at once"], "optB88-vdW": [11.3, 12.6, "at once", "at once"], "HSE06-D3(BJ)": [9.0, 10.7, 11.9, 12.7], "spread": [3.8, null, null, null]}}, "log10_chance_that_a_colliding_molecule_reacts_before_it_leaves": {"r²SCAN+rVV10": [-5.0, -4.9, -4.8, -4.7], "rev-vdW-DF2": [-4.7, -4.7, -4.6, -4.6], "optB88-vdW": [-3.3, -3.5, -3.7, -3.7], "HSE06-D3(BJ)": [-2.4, -2.8, -3.0, -3.2], "spread": [2.6, 2.1, 1.8, 1.5]}, "log10_rate_per_site_per_second_if_it_were_the_only_reaction": {"r²SCAN+rVV10": [-0.8, -0.7, -0.7, -0.6], "rev-vdW-DF2": [-0.5, -0.5, -0.5, -0.5], "optB88-vdW": [0.9, 0.6, 0.5, 0.3], "HSE06-D3(BJ)": [1.8, 1.4, 1.1, 0.9], "spread": [2.6, 2.1, 1.8, 1.5]}}, {"equation": "MoCl₅ → MoCl₅*, with new covalent bonds", "note": "By r²SCAN+rVV10 at 150 °C its product mostly falls back, so its rate rests on the assumed further step, and would be higher if that is quicker.", "vibrations": "calculated and estimated", "over_its_transition_state_from_the_bound_molecule": {"log10_prefactor_per_second_at_250_C": 12.3, "log10_rate_constant_per_second": {"r²SCAN+rVV10": [2.6, 4.5, 5.7, 6.6], "rev-vdW-DF2": [-0.2, 2.2, 3.8, 5.0], "optB88-vdW": [-0.3, 2.1, 3.8, 5.0], "HSE06-D3(BJ)": [4.0, 5.6, 6.7, 7.5], "spread": [4.3, 3.5, 2.9, 2.5]}}, "log10_rate_per_site_per_second_if_it_were_the_only_reaction": {"r²SCAN+rVV10": [-9.3, -10.0, -10.6, -10.9], "rev-vdW-DF2": [-13.4, -13.4, -13.4, -13.4], "optB88-vdW": [-10.7, -11.2, -11.5, -11.8], "HSE06-D3(BJ)": [-3.8, -5.7, -6.9, -7.8], "spread": [9.6, 7.7, 6.5, 5.6]}}, {"equation": "MoCl₅ → MoCl₄* + Cl*, opening one of the face's Si–Si bonds", "note": "By r²SCAN+rVV10 at 250 °C its product mostly falls back, so its rate rests on the assumed further step, and would be higher if that is quicker.", "vibrations": "calculated and estimated", "over_its_transition_state_from_the_bound_molecule": {"log10_prefactor_per_second_at_250_C": 12.0, "log10_rate_constant_per_second": {"r²SCAN+rVV10": [-1.7, 1.0, 2.7, 4.0], "rev-vdW-DF2": [-2.5, 0.3, 2.2, 3.5], "optB88-vdW": [-2.9, 0.0, 1.9, 3.3], "HSE06-D3(BJ)": [-0.2, 2.2, 3.7, 4.9], "spread": [2.7, 2.2, 1.8, 1.6]}}, "log10_rate_per_site_per_second_if_it_were_the_only_reaction": {"r²SCAN+rVV10": [-6.7, -7.8, -8.7, -9.4], "rev-vdW-DF2": [-7.6, -8.2, -9.1, -9.7], "optB88-vdW": [-5.8, -6.5, -7.6, -8.4], "HSE06-D3(BJ)": [-1.9, -3.5, -5.1, -6.3], "spread": [5.7, 4.7, 4.0, 3.4]}}]}, "notes_on_the_results": {"doubts": ["D3's coefficients for Mo switch near these structures, by a step of about 0.09 eV for each such atom, so HSE06-D3(BJ)'s values are less sure."]}, "run_times": ["placing of the adsorbate's starts, by geometry alone: 4 s on 4 vCPUs (AMD EPYC).", "relaxations with a learned potential, and not DFT, 2 runs (86 atoms): 2 to 13 s each on one shared H100.", "anneals by molecular dynamics, and relaxations with a learned potential, and not DFT, 5 runs (80 to 86 atoms): 15 to 57 s each on one shared H100.", "search for poses with the learned potential PET-MAD-S 1.6.0 and D3 (86 atoms): 908 s on 16 vCPUs (AMD EPYC).", "r²SCAN+rVV10 relaxation, with the learned potential PET-MAD choosing the steps, 15 runs (80 to 86 atoms): 30 to 745 s each on 16 vCPUs (AMD EPYC).", "r²SCAN+rVV10 single point, with a search for lower electronic states, 25 runs (80 to 86 atoms): 46 to 576 s each on 16 vCPUs (AMD EPYC, Intel Xeon).", "r²SCAN+rVV10 relaxation of a molecule in the DFT code, with the learned potential PET-MAD choosing the steps, 3 runs (2 to 6 atoms): 29 to 114 s each on 8 vCPUs (AMD EPYC).", "r²SCAN+rVV10 single point of a molecule in the DFT code, with a search for lower electronic states, 3 runs (2 to 6 atoms): 28 to 56 s each on 8 vCPUs (AMD EPYC).", "search for the step's paths with the learned potential PET-MAD and D3(BJ), 3 runs (86 atoms): 1,792 to 4,061 s each on 16 vCPUs (AMD EPYC).", "first guesses at the step's saddles with the learned potential PET-MAD and D3(BJ), 3 runs (86 atoms): 131 to 284 s each on 16 vCPUs (AMD EPYC, Intel Xeon).", "searches for saddles and their ends with a learned potential, and not DFT, 9 runs (86 atoms): 6 to 285 s each on one shared H100.", "turning groups about their bonds, with no energies, 3 runs: 2 to 3 s each on 4 vCPUs (AMD EPYC).", "checks of the proposed structures with the learned potential PET-MAD and D3(BJ), 3 runs (86 atoms): 106 to 177 s each on 8 vCPUs (AMD EPYC).", "r²SCAN+rVV10 search for saddles and their ends in the DFT code, with the learned potential PET-MAD choosing the steps, 4 runs (86 atoms): 3,045 to 7,144 s each on 16 vCPUs (AMD EPYC).", "rev-vdW-DF2 single point of a molecule in the DFT code, with a search for lower electronic states, 3 runs (2 to 6 atoms): 16 to 48 s each on 8 vCPUs (AMD EPYC).", "optB88-vdW single point of a molecule in the DFT code, with a search for lower electronic states, 3 runs (2 to 6 atoms): 19 to 109 s each on 8 vCPUs (AMD EPYC, Intel Xeon).", "HSE06-D3(BJ) single point of a molecule in the DFT code, with a search for lower electronic states, 2 runs (6 atoms): 12 s each on one H200.", "rev-vdW-DF2 single point, with a search for lower electronic states, 3 runs (80 to 86 atoms): 31 to 168 s each on 16 vCPUs (AMD EPYC).", "optB88-vdW single point, with a search for lower electronic states, 3 runs (80 to 86 atoms): 44 to 117 s each on 16 vCPUs (AMD EPYC).", "HSE06-D3(BJ) single point, with a search for lower electronic states (80 atoms): 17 s on one H200.", "rev-vdW-DF2 single points on 4 structures in the DFT code, with a search for lower electronic states, 3 runs (86 atoms): 458 to 993 s each on 16 vCPUs (AMD EPYC, Intel Xeon).", "optB88-vdW single points on 4 structures in the DFT code, with a search for lower electronic states, 3 runs (86 atoms): 318 to 415 s each on 16 vCPUs (AMD EPYC).", "HSE06-D3(BJ) single points on 4 structures in the DFT code, with a search for lower electronic states, 3 runs (86 atoms): 64 to 92 s each on one H200.", "HSE06-D3(BJ) single point of a molecule in the DFT code, with a search for lower electronic states (2 atoms): 19 s on 8 vCPUs (AMD EPYC).", "rev-vdW-DF2 single points on 3 structures in the DFT code, with a search for lower electronic states (86 atoms): 384 s on 16 vCPUs (AMD EPYC).", "optB88-vdW single points on 3 structures in the DFT code, with a search for lower electronic states (86 atoms): 417 s on 16 vCPUs (AMD EPYC).", "HSE06-D3(BJ) single points on 3 structures in the DFT code, with a search for lower electronic states (86 atoms): 57 s on one H200.", "r²SCAN+rVV10 force constants by finite differences in the DFT code, 10 runs (80 to 86 atoms): 93 to 4,514 s each on 16 vCPUs (AMD EPYC, Intel Xeon).", "r²SCAN+rVV10 force constants by finite differences in the DFT code, 2 runs (6 atoms): 342 to 429 s each on 8 vCPUs (AMD EPYC).", "HSE06-D3(BJ) single point, with a search for lower electronic states, 2 runs (86 atoms): 337 to 433 s each on 16 vCPUs (AMD EPYC)."]}